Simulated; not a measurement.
{"formula": "Ba5Sr3", "space_group": "Pmm2", "property": "relaxed structure and formation energy", "method": {"name": "r²SCAN", "program": "dft", "known_error": "On alloys and other crystals with few anions or none in our tests, it missed measured formation enthalpies by 0.05 eV per atom and volumes by 1.5% on average. Its competing phases and elements may have used any of our builds. Put on one zero, their energies agreed within 0.13 meV per atom in nine of ten, but about one magnetic run in fifty ended in another state."}, "notes": ["A learned potential took the relaxation's first steps, and DFT finished it. No distortion of lower symmetry was looked for, except any that an order of spins or orbitals brings, so the crystal may be unstable against one.", "The hull is built from a list of measured and predicted phases of these elements, in the same method. Most of those were relaxed by a learned potential and then loosely by DFT, which in a few left the potential's cell as it was.", "The states at the Fermi level are averaged over about 0.1 eV.", "A label such as Ba1 counts that element's sites, in the structure's order.", "The formation energy is relative to bcc Ba and fcc Sr (ferromagnetic in r²SCAN, unlike the real metal; the moments lower that metal by about 8 meV per Sr atom)."], "caution": "Some of these results are doubtful; see the notes after them.", "values": {"formation_energy_eV_per_atom": -0.052, "energy_above_hull_meV_per_atom": 0, "cohesive_energy_eV_per_atom": 2.0, "band_gap_eV": 0.0, "states_at_fermi_level_per_eV_per_atom": 0.42, "unenhanced_sommerfeld_coefficient_mJ_per_K2_per_mol_of_atoms": 0.99, "density_g_per_cm3": 3.14, "volume_Å3_per_atom": 62.75, "magnetic_order": "ferromagnetic", "kind_of_order_is_decided_in_this_method": false, "net_moment_μB_per_formula_unit": 0.12, "dimensions_of_bonding": 3, "is_polar": true, "nearest_neighbours_Å": {"Ba–Sr": 4.39, "Sr–Sr": 4.41, "Ba–Ba": 4.43}, "neighbours": {"Ba1, Ba3 and Ba4": "10 Ba at 4.43 to 4.62 Å and 2 Sr at 4.44 to 4.51 Å [anticuboctahedron]", "Ba2": "8 Sr (2 at 4.39, 2 at 4.41 and 4 at 4.42 Å) and 4 Ba at 4.49 Å [anticuboctahedron]", "Ba5": "4 Sr (2 at 4.40 and 2 at 4.43 Å) and 8 Ba (4 at 4.44, 2 at 4.49 and 2 at 4.62 Å) [anticuboctahedron]", "Sr1": "4 Ba (2 at 4.39 and 2 at 4.43 Å) and 8 Sr (2 at 4.41, 4 at 4.42 and 2 at 4.49 Å) [anticuboctahedron]", "Sr2": "6 Ba (2 at 4.40, 2 at 4.41 and 2 at 4.49 Å) and 6 Sr (4 at 4.42 and 2 at 4.49 Å) [anticuboctahedron]", "Sr3": "4 Sr (2 at 4.41 and 2 at 4.49 Å) and 8 Ba (4 at 4.42, 2 at 4.44 and 2 at 4.51 Å) [anticuboctahedron]"}, "lowest_mixture_of_other_formulas": [{"formula": "Ba13Sr2", "space_group": "P-1", "share_of_atoms": 0.702, "formation_energy_eV_per_atom": -0.022, "structure_is_from": "Alexandria"}, {"formula": "BaSr17", "space_group": "C2/m", "share_of_atoms": 0.298, "formation_energy_eV_per_atom": -0.006, "structure_is_by_analogy": true}], "energy_above_that_mixture_meV_per_atom": -35}, "structure": {"cell": {"a": 4.491, "b": 7.179, "c": 15.571}, "sites": [["Ba", "1a", 0, 0, 0], ["Ba", "1a", 0, 0, 0.4936], ["Ba", "1b", 0, 0.5, 0.8269], ["Ba", "1c", 0.5, 0, 0.7431], ["Ba", "1d", 0.5, 0.5, 0.0864], ["Sr", "1b", 0, 0.5, 0.3317], ["Sr", "1c", 0.5, 0, 0.2496], ["Sr", "1d", 0.5, 0.5, 0.5757]], "relaxed_in": "r²SCAN", "before_relaxation": {"source": "a calculated one from the Alexandria database", "space_group": "Pmm2", "cell": {"a": 4.952, "b": 6.93, "c": 13.87}, "sites": [["Ba", "1a", 0, 0, 0], ["Ba", "1a", 0, 0, 0.4926], ["Ba", "1b", 0, 0.5, 0.7454], ["Ba", "1c", 0.5, 0, 0.7458], ["Ba", "1d", 0.5, 0.5, 0.0025], ["Sr", "1b", 0, 0.5, 0.2513], ["Sr", "1c", 0.5, 0, 0.2463], ["Sr", "1d", 0.5, 0.5, 0.4945]]}}, "notes_on_the_results": {"notes": ["A rougher run with slight opposed spins ended close enough in energy to parallel spins that those may not be the lowest, so the kind of order isn't decided.", "The crystal's relaxation moved far from the starting structure.", "Another structure of this formula, one from Alexandria in space group Cmmm, lies 38 meV per atom above the crystal.", "DFT often gives a metal weak moments that the real one lacks, so this one's may not be real."]}, "run_times": {"relaxation_and_ground_state": ["The learned potential PET-MAD, first guess at the structure, which DFT may not use (8 atoms): 13 s on 4 vCPUs (AMD EPYC).", "r²SCAN single point, 6 runs (8 atoms): from 15 s (72 k-points, light settings) to 2.9 min (72 k-points, spin-polarised, light settings) on 4 vCPUs (AMD EPYC), summing to 10 min.", "r²SCAN single point, 3 runs (16 atoms, spin-polarised, light settings): from 53 s (48 k-points) to 71 s (36 k-points) on 16 vCPUs (AMD EPYC), summing to 3.0 min.", "r²SCAN relaxation, 7 runs: from 19 s (8 atoms, 180 k-points, 4 steps) to 2.9 min (8 atoms, 216 k-points, spin-polarised, 4 steps) on 16 vCPUs, summing to 10 min.", "r²SCAN single point with band energies (8 atoms, 216 k-points, bands at 118 k-points, spin-polarised): 2.4 min on 16 vCPUs (AMD EPYC).", "Together these used 4.9 vCPU-hours."]}}